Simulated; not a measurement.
{"formula": "MnGaF5", "space_group": "C2/c", "property": "electric field gradients and quadrupole couplings", "method": {"name": "r²SCAN+U (U = 1.7 eV on Mn)", "program": "dft", "known_error": "In our tests on 74 crystals, none a known magnet or with a U, 83 quadrupole couplings lay typically 10% from the measured ones, but small ones can be far off, and in four salts with nearly degenerate d orbitals Fe's Mössbauer splittings were mostly 1.6 to 3 times too large."}, "notes": ["The gradients are for atoms at rest. Vzz is the tensor's principal value of largest size. A coupling is the size of eQVzz/h, for the isotope's tabulated quadrupole moment Q (Stone, IAEA, INDC(NDS)-0833, 2021). A site's number counts its element's sites in the structure's order.", "The gradients are those of the magnetic state, whose order, uneven filling of the orbitals or slight distortion can give a site a gradient or an asymmetry that the structure's symmetry forbids. Where it makes a site's atoms differ, the largest is given. An NQR line leaves out the hyperfine field of that order, which would split it.", "The remaining notes are on the crystal's structure and ground state.", "In our tests on five chlorides and bromides, the gap in r²SCAN with a U was up to 1.5 eV too narrow. We have tested no fluoride, whose gap may be several eV too narrow.", "r²SCAN+U can choose the wrong magnetic order, or give one to a crystal that really has none."], "caution": "The crystal's structure or ground state is in some doubt; see the notes after the results.", "values": {"sites": {"Mn": {"Vzz_1e21_V_per_m2": -5.1, "asymmetry": 0.1, "isotope": "55Mn", "quadrupole_coupling_size_MHz": 40.7, "highest_NQR_line_MHz": 12.2}, "Ga": {"Vzz_1e21_V_per_m2": 5.77, "asymmetry": 0.51, "Vzz_axis": "along c", "isotope": "69Ga", "quadrupole_coupling_size_MHz": 23.9, "highest_NQR_line_MHz": 12.4}, "F1": {"Vzz_1e21_V_per_m2": 10.6, "asymmetry": 0.78}, "F2": {"Vzz_1e21_V_per_m2": 9.18, "asymmetry": 0.8}, "F3": {"Vzz_1e21_V_per_m2": 13.4, "asymmetry": 0.04}}}, "structure": {"cell": {"a": 8.595, "b": 6.227, "c": 7.412, "beta": 115.75}, "sites": [["Mn", "4e", 0, 0.4628, 0.25], ["Ga", "4a", 0, 0, 0], ["F", "4e", 0, 0.086, 0.25], ["F", "8f", 0.0209, 0.2972, 0.9688], ["F", "8f", 0.2374, 0.0337, 0.6266]], "relaxed_in": "r²SCAN+U (U = 1.7 eV on Mn)", "starting_structure": "a calculated one from the Alexandria database"}, "ground_state": {"method": "r²SCAN+U", "program": "dft", "energy_above_hull_meV_per_atom": 10, "magnetic_order": "antiferromagnetic"}, "notes_on_the_results": {"notes": ["By Löwdin's projections, Ga's p orbital along the axis of Vzz holds 0.36 electrons, and the two across it 0.36 each on average. These counts move charge from anions to cations, so they compare only between sites with like neighbours, and to about 0.03 electron. In our tests an imbalance of under 0.2 electron followed the gradient poorly.", "The remaining notes are on the crystal's structure and ground state.", "Only estimates put some other structures of this formula higher, so one may still be lower. They rest on stored DFT results in the DFT code's r²SCAN+U+rVV10, shifted by a fit to the scale of the DFT code's r²SCAN+U. Only the shift depends on structures that a learned potential relaxed."]}, "run_times": {"this_property": ["r²SCAN+U single point with electric field gradients (14 atoms, 245 k-points, spin-polarised): 31 s on 16 vCPUs (AMD EPYC).", "r²SCAN+U single point (14 atoms, 245 k-points, spin-polarised): 38 s on 16 vCPUs (AMD EPYC).", "Together these used 18 vCPU-minutes."]}}